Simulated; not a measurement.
{"formula": "ZrFeCoP2", "space_group": "I-4m2", "property": "electric field gradients and quadrupole couplings", "method": {"name": "r²SCAN", "program": "dft", "known_error": "In our tests on 74 crystals, none a known magnet or with a U, 83 quadrupole couplings lay typically 10% from the measured ones, but small ones can be far off, and in four salts with nearly degenerate d orbitals Fe's Mössbauer splittings were mostly 1.6 to 3 times too large."}, "notes": ["The gradients are for atoms at rest. Vzz is the tensor's principal value of largest size. A coupling is the size of eQVzz/h, for the isotope's tabulated quadrupole moment Q (Stone, IAEA, INDC(NDS)-0833, 2021).", "The gradients are those of the magnetic state, whose order, uneven filling of the orbitals or slight distortion can give a site a gradient or an asymmetry that the structure's symmetry forbids. Where it makes a site's atoms differ, the largest is given. An NQR line leaves out the hyperfine field of that order, which would split it.", "The remaining notes are on the crystal's structure and ground state.", "r²SCAN puts the magnetic metals Cr, Fe and Co too low in energy beside many of their compounds, so one that has been made can seem unstable, most of all where that element is among its competing phases.", "r²SCAN can give a metal moments that are too large, or that the real one lacks, and can choose the wrong order."], "caution": "Some of these results are doubtful; see the notes after them.", "values": {"sites": {"Zr": {"Vzz_1e21_V_per_m2": -4.13, "asymmetry": 0.0, "isotope": "91Zr", "quadrupole_coupling_size_MHz": 17.6, "highest_NQR_line_MHz": 5.27}, "Fe": {"Vzz_1e21_V_per_m2": 1.82, "asymmetry": 0.0}, "Co": {"Vzz_1e21_V_per_m2": 1.06, "asymmetry": 0.0, "Vzz_axis": "along c", "isotope": "59Co", "quadrupole_coupling_size_MHz": 10.8, "highest_NQR_line_MHz": 2.31}, "P": {"Vzz_1e21_V_per_m2": 4.82, "asymmetry": 0.25}}}, "structure": {"cell": {"a": 3.751, "c": 9.097}, "sites": [["Zr", "2a", 0, 0, 0], ["Fe", "2c", 0, 0.5, 0.25], ["Co", "2d", 0, 0.5, 0.75], ["P", "4e", 0, 0, 0.374]], "relaxed_in": "r²SCAN", "starting_structure": "a calculated one from the Alexandria database"}, "ground_state": {"method": "r²SCAN", "program": "dft", "energy_above_hull_meV_per_atom": 63, "magnetic_order": "antiferromagnetic"}, "notes_on_the_results": {"notes": ["By Löwdin's projections, Co's d orbitals hold 8.08 electrons, and dxy + dx²−y² − (dxz + dyz)/2 − dz² is −0.04, with z along the axis of Vzz. These counts move charge from anions to cations, so they compare only between sites with like neighbours, and to about 0.03 electron. A positive imbalance makes Vzz more positive, but uneven p orbitals, which aren't counted, often outweigh it.", "At Zr, Fe and P, a coarser mesh of k-points may change the gradient by up to a quarter, or by 0.04 × 10²¹ V/m² where it is small."]}, "run_times": {"this_property": ["r²SCAN single point with electric field gradients, 2 runs (10 atoms, spin-polarised): 37 s (1,440 k-points) and 67 s (3,072 k-points) on 16 vCPUs (AMD EPYC).", "r²SCAN single point (10 atoms, 726 k-points, spin-polarised): 33 s on 16 vCPUs (AMD EPYC).", "Together these used 37 vCPU-minutes."]}}